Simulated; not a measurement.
{"formula": "CaNi2P2", "space_group": "I4/mmm", "property": "vacancy", "of": {"defect": "Ni vacancy", "charge": 0}, "method": {"name": "r²SCAN supercell, relaxed in a fixed cell", "program": "dft", "known_error": "In 25 pure metals the vacancy's energy was 0.3 eV from the measured one on average and up to 1.1 eV off; no alloy or metallic compound was checked, and of magnetic compounds only two oxides, whose O vacancies were 0.3 and 0.9 eV too high."}, "notes": ["It is in a supercell of 60 atoms that repeats every 9.5 Å.", "In the compound the chemical potential of Ni is at most its element's, and wherever it is lower, the vacancy costs less by as much."], "values": {"formation_energy_with_its_atom_put_in_its_element_eV": 0.9, "the_same_with_no_atom_moved_eV": 0.96, "element_as": "ferromagnetic fcc Ni (space group Fm-3m)", "change_of_net_moment_muB": 0.0}, "structure": {"cell": {"a": 3.891, "c": 9.31}, "sites": [["Ca", "2a", 0, 0, 0], ["Ni", "4d", 0, 0.5, 0.25], ["P", "4e", 0, 0, 0.3751]], "relaxed_in": "r²SCAN", "starting_structure": "a calculated one from the Materials Project"}, "ground_state": {"method": "r²SCAN", "program": "dft", "energy_above_hull_meV_per_atom": 0, "magnetic_order": "none"}, "notes_on_the_results": {"notes": ["Relaxing moves the nearest atoms: 4 P by 0.01 Å outwards.", "A learned potential (PET-OMat) gave DFT its first guess, and found no other low minimum by pushing the atoms around this vacancy."]}, "run_times": {"this_property": ["The learned potential PET-OMat, relaxations of a supercell with a vacancy (59 atoms, 1 defect position): 31 s on 16 vCPUs (AMD EPYC).", "r²SCAN relaxation in a fixed cell, 2 runs (3×3×3 k-mesh, 4 steps): 68 s (60 atoms) and 73 s (59 atoms) on 16 vCPUs (AMD EPYC).", "r²SCAN single point, 4 runs (59 atoms): from 51 s (3×3×3 k-mesh) to 4.7 min (180 k-points) on 16 vCPUs (AMD EPYC), summing to 9.2 min.", "r²SCAN single point, 2 runs (5 atoms): 12 s (324 k-points) and 53 s (2,160 k-points) on 4 vCPUs (AMD EPYC).", "Together these used 3.3 vCPU-hours.", "Its runs, timed or not, include those on the perfect crystal, but not any shared ones behind its element's energy."]}}